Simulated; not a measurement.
{"formula": "Al2TiCl8", "space_group": "C2/c", "property": "electric field gradients and quadrupole couplings", "method": {"name": "r²SCAN+U+rVV10 (U = 1.4 eV on Ti)", "program": "dft", "known_error": "In our tests on 74 crystals, none a known magnet or with a U, 83 quadrupole couplings lay typically 10% from the measured ones, but small ones can be far off, and in four salts with nearly degenerate d orbitals Fe's Mössbauer splittings were mostly 1.6 to 3 times too large."}, "notes": ["The gradients are for atoms at rest. Vzz is the tensor's principal value of largest size. A coupling is the size of eQVzz/h, for the isotope's tabulated quadrupole moment Q (Stone, IAEA, INDC(NDS)-0833, 2021). A site's number counts its element's sites in the structure's order.", "The gradients are those of the magnetic state, whose order, uneven filling of the orbitals or slight distortion can give a site a gradient or an asymmetry that the structure's symmetry forbids. Where it makes a site's atoms differ, the largest is given. An NQR line leaves out the hyperfine field of that order, which would split it.", "The remaining notes are on the crystal's structure and ground state.", "In our tests on five chlorides and bromides, the gap in r²SCAN with a U was up to 1.5 eV too narrow.", "r²SCAN+U+rVV10 can choose the wrong magnetic order, or give one to a crystal that really has none."], "caution": "Some of these results are doubtful; see the notes after them.", "values": {"sites": {"Al": {"Vzz_1e21_V_per_m2": -1.71, "asymmetry": 0.43, "isotope": "27Al", "quadrupole_coupling_size_MHz": 6.08, "highest_NQR_line_MHz": 1.76}, "Ti": {"Vzz_1e21_V_per_m2": 4.77, "asymmetry": 0.43, "isotope": "49Ti", "quadrupole_coupling_size_MHz": 28.5, "highest_NQR_line_MHz": 5.98}, "Cl1": {"Vzz_1e21_V_per_m2": -9.75, "asymmetry": 0.99, "isotope": "35Cl", "quadrupole_coupling_size_MHz": 19.3, "highest_NQR_line_MHz": 11.1}, "Cl2": {"Vzz_1e21_V_per_m2": 12.2, "asymmetry": 0.39, "Vzz_axis": "towards a neighbouring Al", "isotope": "35Cl", "quadrupole_coupling_size_MHz": 24.1, "highest_NQR_line_MHz": 12.3}, "Cl3": {"Vzz_1e21_V_per_m2": 9.67, "asymmetry": 0.94, "Vzz_axis": "towards a neighbouring Al", "isotope": "35Cl", "quadrupole_coupling_size_MHz": 19.1, "highest_NQR_line_MHz": 10.9}, "Cl4": {"Vzz_1e21_V_per_m2": 12.9, "asymmetry": 0.08, "Vzz_axis": "towards a neighbouring Al", "isotope": "35Cl", "quadrupole_coupling_size_MHz": 25.4, "highest_NQR_line_MHz": 12.7}}}, "structure": {"cell": {"a": 17.004, "b": 7.495, "c": 11.8, "beta": 131.48}, "sites": [["Al", "8f", 0.0924, 0.2427, 0.0364], ["Ti", "4e", 0, 0.4875, 0.25], ["Cl", "8f", 0.0663, 0.2611, 0.6825], ["Cl", "8f", 0.0893, 0.2418, 0.2176], ["Cl", "8f", 0.1592, 0.4891, 0.0347], ["Cl", "8f", 0.1697, 0.0133, 0.0525]], "relaxed_in": "r²SCAN+U+rVV10 (U = 1.4 eV on Ti)", "starting_structure": "a measured one from the Crystallography Open Database"}, "ground_state": {"method": "r²SCAN+U+rVV10", "program": "dft", "energy_above_hull_meV_per_atom": 21, "magnetic_order": "antiferromagnetic"}, "notes_on_the_results": {"notes": ["By Löwdin's projections, Cl1's p orbital along the axis of Vzz holds 1.91 electrons, and the two across it 1.76 each on average; Cl2's p orbital along the axis of Vzz holds 1.69 electrons, and the two across it 1.89 each on average; Cl4's p orbital along the axis of Vzz holds 1.69 electrons, and the two across it 1.90 each on average. These counts move charge from anions to cations, so they compare only between sites with like neighbours, and to about 0.03 electron. In our tests such counts followed large changes of a gradient, but not always those of about 10%.", "Where the asymmetry is near 1, Vzz's sign and axis say little.", "The remaining notes are on the crystal's structure and ground state.", "The electrons with a U may settle in several states, and this is the lowest that a search found in this cell."]}, "run_times": {"this_property": ["r²SCAN+U+rVV10 single point with electric field gradients (22 atoms, 75 k-points, spin-polarised): 85 s on 16 vCPUs (AMD EPYC).", "r²SCAN+U+rVV10 single point (22 atoms, 75 k-points, spin-polarised): 1.8 min on 16 vCPUs (AMD EPYC).", "Together these used 51 vCPU-minutes."]}}